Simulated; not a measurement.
{"formula": "Pr2Ni2In", "space_group": "P4/mbm", "property": "optical response and colour of a metal", "method": {"name": "r²SCAN", "program": "our DFT code", "known_error": "In our tests on 21 metals, its reflectance near 633 nm missed the measured one by 4 percentage points in the median, but by 19 to 28 in copper, TiN and AuAl₂, and in an earlier test by 38 in VN."}, "notes": ["The spectrum is that of independent particles, without local fields or spin–orbit coupling. The free electrons' damping isn't calculated, but taken as 0.1 eV. The transitions between bands are smeared by 0.1 eV, and their lifetimes, which would smooth peaks and dips, are left out.", "A reflectance is a flat surface's at normal incidence, and the colour is that of its mirror reflection in daylight. They and ε are means over polarisations. The film is free-standing and has that mean ε, and the sunlight is AM1.5G. The sphere is far smaller than the wavelength, and a value for a range is a mean over photon energy.", "The 4f electrons of Pr are held in the core, so every transition from or to them is missing.", "The lowest plasmon is taken as the first energy at which ε₁ rises through zero with an ε₂ under 2, or under 5 if that zero is sharp. The strongest peak of energy loss can lie far higher. Over 8 eV ε₁ often grazes zero, so the plasmon can be many eV wide, and another zero could have counted. Its energy hasn't been tested against measurement.", "The remaining notes are on the crystal's structure and ground state.", "A real form can lie above another if it is made at high pressure or temperature. DFT can also misrank two forms, as r²SCAN puts rutile above anatase, and hcp Co above bcc.", "Pr is calculated as trivalent, with its 4f electrons held in the core, so their moment and levels are left out. Its PAW file is pslibrary's, regenerated with an added f projector that was set by agreement with VASP."], "structure": {"cell": {"a": 7.55, "c": 3.859}, "sites": [["Pr", "4g", 0.179, 0.679, 0], ["Ni", "4h", 0.3852, 0.8852, 0.5], ["In", "2b", 0, 0, 0.5]], "relaxed_in": "r²SCAN", "starting_structure": "a calculated one from the Materials Project"}, "values": {"unscreened_plasma_energy_of_free_electrons_eV": 3.58, "least_unscreened_plasma_energy_over_polarisations_eV": 3.24, "polarisation_of_plasmon_and_onset": "along c", "lowest_plasmon_eV": 12.73, "interband_onset_eV": null, "reflectance_percent": {"450 nm": 55, "550 nm": 59, "633 nm": 56, "650 nm": 56}, "permittivity_at_633_nm": {"ε1": -1.8, "ε2": 20}, "interband_ε2": {"0.5 eV": 91, "0.75 eV": 60, "1 eV": 33, "1.25 eV": 26, "1.5 eV": 26, "2 eV": 21, "3 eV": 13, "5 eV": 6.6}, "plasmonic_quality_−ε1/ε2_at_633_nm": 0.09, "colour_CIELAB": {"L*": 81, "a*": -2, "b*": 3, "C*": 3}, "sunlight_absorbed_by_an_opaque_piece_percent": 38, "daylight_through_a_10_nm_film_percent": 22, "width_of_hyperbolic_range_eV": 0.0, "absorption_of_a_small_sphere_in_water_um2_per_um3": {"400 to 700 nm": 17, "700 to 1350 nm": 5.2}, "mean_interband_ε2_from_800_to_2500_nm": 43}, "ground_state": {"method": "r²SCAN", "program": "our DFT code", "energy_above_hull_meV_per_atom": 25, "magnetic_order_without_4f_moments": "none"}, "notes_on_the_results": {"notes": ["The free electrons' plasma energy is 3.58 eV (3.2 across c and 4.2 along c). The plasmon is given for light polarised along c, where the crystal conducts best. That polarisation's ε₁ first rises through zero at 1.19 eV, but with an ε₂ of 25 that is too damped to count as a plasmon. The lowest zero that is sharp, or has little loss, is the plasmon at 12.73 eV.", "For light polarised along c, the ε₂ of the transitions between bands is already over 1 at 0.3 eV, the lowest energy that is looked at, so no onset is given. A clear window, in which it stays under 1 just above the plasmon, is looked for only where the plasmon lies under 5 eV.", "At 633 nm, by axis, ε is −3.6 + 19i across c and 1.9 + 23i along c. Depending on the polarisation, it reflects 57% across c and 54% along c, a contrast of 2 points by the unrounded values.", "The absorption of a small sphere of it in water has no strong, clear peak between 0.5 and 5 eV, but rises to 78 μm² per μm³ by 5 eV. The sphere's plasmon needs ε₁ near −3.5 and a small ε₂.", "From 1.85 eV to 2.11 eV, ε₁ is negative for one polarisation and positive for another, and that is the widest of several such stretches. But to count as hyperbolic it has to be larger in size than ε₂ in both, and no such range is 0.05 eV wide. Within that stretch it comes nearest at 2.00 eV, where ε is −3.5 + 19i across c and 2.1 + 24i along c.", "The remaining notes are on the crystal's structure and ground state.", "The crystal lies 25 meV per atom above another structure of this formula, one built by analogy with a form of Sm₂Ni₂In, in space group Cmmm."]}, "run_times": {"this_property": ["Our DFT code, r²SCAN single point with independent-particle optics (10 atoms, 256 k-points, 103 empty bands): 27 min on 4 vCPUs (AMD EPYC)."]}}